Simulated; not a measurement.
{"property": "hyperfine couplings of a paramagnetic defect, as ESR and ENDOR would see them", "host": "zinc-blende GaP", "formula": "GaP", "defect": "S on a site of P next to an interstitial H", "symbol": "S_P–H_i", "charge": 1, "spin_S": "1/2", "method": "Every coupling is calculated by DFT, and not measured, in the plane-wave PAW program VASP 6.6.1 (a patched build), with the tensors as in Szász, Hornos, Marsman and Gali (Phys. Rev. B 88, 075202). Each is under its method's name: the screened hybrid HSE06; DD-PBE0, an unscreened hybrid with a share of 1/ε∞ = 0.107 of exact exchange (with ε∞ from r²SCAN in our DFT code); the meta-GGA r²SCAN; or the GGA PBEsol. With less exact exchange a trapped carrier tends to spread further. The cell has 216 sites, on r²SCAN's lattice from our DFT code, with one mean-value k-point, a cutoff of 400 eV and the PAW files Ga_GW, H, P_GW and S_GW. The starting structure and the spin came from an earlier search over sites, shapes and spins, in r²SCAN and HSE06 in our DFT code. HSE06 relaxed it at that spin, aiming at forces under 0.05 eV/Å. Each method was then made self-consistent at that one structure and spin, from HSE06's orbitals. To show the one k-point's error, which is probably smaller in the hybrids, PBEsol was also run on a 2×2×2 Monkhorst–Pack mesh. It leaves out the frozen core's polarisation at Ga, P and S. No quadrupole coupling is given for Ga, as the field gradient there depends too much on the PAW file or on spin–orbit coupling. The calculation is scalar-relativistic, with no spin–orbit coupling, and so has no g shift and no orbital term. It has no vibrations either. Nuclear spins, moments and abundances are from EasySpin's table, after Stone (IAEA INDC(NDS)-0658 and 0650).", "lab_check": "For nuclei other than transition-metal guests' own, the method passed its check against 73 measured couplings of 45 centres: HSE06's median error in a coupling's size was 7%, with 65 within 30%. DD-PBE0's was 7%, r²SCAN's 10% and PBEsol's 19%. HSE06's median error in 16 measured quadrupole couplings' sizes was 8%, and 58 of 71 centres had the point group of their source's model. Signs weren't checked, and many of the measured values were read from abstracts or from others' tables. Another 8 measured centres have no finished calculation.", "known_error": "In tests in HSE06 on a few centres, the largest coupling of the atom with the most spin changed by up to 7% in a cell twice as large (5 centres, in SiC, AlN, Si₃N₄ and HfO₂), by up to 3% with a higher cutoff and finer grids (9 centres), and by under 1% when relaxed further (10). In the first two of those tests, weaker couplings changed by up to 11% and 6%. All of those were at the Γ point. For five more centres in smaller cells of InGaZnO₄, In₂O₃ and ZnO, three of them at a mean-value point, the higher cutoff and finer grids changed none by over 4%. In narrower gaps the spin reaches further, and the errors are larger: for Se⁺ in Si, in PBEsol, 512 sites on a mesh changed the nearest Si's coupling by about 20%, and a weaker one by over a factor of two. Each PAW file was tested on a few small radicals or free ions, against all-electron X2C in PySCF in the same functional, with the coupling's operator by our own code. Each isotope below has VASP's error in a for the worst test with s-like spin, and for the worst with pure p or d spin, whose a comes from polarisation alone, where there was such a test. Those errors are percentages of the all-electron HSE06 value, and a positive one lies on the side away from zero. With p or d spin, much of r²SCAN's and PBEsol's difference from HSE06 in a is this error in the core's treatment, so b and the atoms' spins compare the functionals more fairly. The field gradients weren't tested in that way. Quadrupole couplings of B, Zn, Ga, Ge and In may be somewhat off. Searching 61 defects again, with three times the random moves, found a lower state at 7 of their 183 stable charges (4%).", "definitions": "Couplings are for H = S·A·I, with the state's whole spin S, and include the sign of the isotope's magnetic moment. The isotropic part a is the contact term. The axial part b is half of the dipolar principal value of largest size, so an axial tensor has a + 2b along its axis and a − b across it. At g = 2, 28.0 MHz splits a line by 1 mT. Vzz is the electric field gradient's principal value of largest size, and η is |Vxx − Vyy|/|Vzz|. In the methods other than HSE06, b and Vzz are from the principal values whose axes lie nearest to HSE06's. An atom's spin is the net spin, in electrons, of all the space that is nearer to it than to any other atom, so a vacancy's is shared among its neighbours. The parts by angular momentum are those within its PAW sphere, which misses much of a diffuse orbital and can take in some of a neighbour's. Places are in Å from the defect's middle. They and the axes are in the Cartesian frame of the primitive cell below. A small v is a vacancy.", "notes": ["In the search this charge was never the lowest, at any Fermi level in the gap, so it would be seen only out of equilibrium, as after light or irradiation."], "structure_in_HSE06": {"in_words": "One S lies on a 4-fold site of P, with 4 Ga at 2.42 to 2.47 Å and 1 H at 2.60 Å. One H lies between the sites, with 1 P at 1.50 Å. Those two atoms are 2.60 Å apart.", "atoms_as_element_x_y_z_spin": ["S -0.84 0.52 0.84 0.01", "H 0.84 -0.52 -0.84 0.19", "P 1.72 0.32 -1.71 0.08", "Ga -2.24 1.92 2.25 0.01", "Ga 0.59 -0.90 2.23 0.00", "Ga -2.23 -0.90 -0.59 0.00", "Ga 0.56 2.00 -0.55 0.04", "Ga 0.50 -0.89 -3.36 0.03", "Ga 3.36 -0.89 -0.49 0.03", "P -0.82 -2.23 -1.91 0.01", "P 1.92 -2.23 0.83 0.01", "Ga 0.55 -3.59 -0.54 0.00", "Ga 3.26 1.86 -3.25 0.28"]}, "spin_on_all_atoms_by_element": {"HSE06": {"Ga": 0.48, "H": 0.19, "P": 0.32, "S": 0.01}, "DD-PBE0": {"Ga": 0.47, "H": 0.18, "P": 0.34, "S": 0.01}, "r²SCAN": {"Ga": 0.47, "H": 0.19, "P": 0.33, "S": 0.01}, "PBEsol": {"Ga": 0.46, "H": 0.17, "P": 0.37, "S": 0.01}, "PBEsol on the mesh": {"Ga": 0.46, "H": 0.17, "P": 0.36, "S": 0.01}}, "isotopes": {"¹H": {"I": "1/2", "γ/2π_MHz/T": 42.577, "natural_abundance_percent": 99.9885, "tests_on_radicals": {"with s-like spin": {"all_electron_a_in_HSE06_MHz": 1440, "VASP's_error_percent": {"HSE06": 0, "r²SCAN": 1, "PBEsol": 0}}}}, "³³S": {"I": "3/2", "γ/2π_MHz/T": 3.272, "Q_barn": -0.0678, "natural_abundance_percent": 0.76, "tests_on_radicals": {"with s-like spin": {"all_electron_a_in_HSE06_MHz": 230, "VASP's_error_percent": {"HSE06": 1, "r²SCAN": -3, "PBEsol": 3}}, "with pure p spin": {"all_electron_a_in_HSE06_MHz": 34.3, "VASP's_error_percent": {"HSE06": -1, "r²SCAN": -18, "PBEsol": 18}}, "VASP's_error_in_b_in_HSE06_percent": 0}}, "⁶⁹Ga": {"I": "3/2", "γ/2π_MHz/T": 10.248, "Q_barn": 0.171, "natural_abundance_percent": 60.108, "tests_on_radicals": {"with s-like spin": {"all_electron_a_in_HSE06_MHz": 1783, "VASP's_error_percent": {"HSE06": 1, "r²SCAN": -4, "PBEsol": 1}}, "with pure p spin": {"all_electron_a_in_HSE06_MHz": -310, "VASP's_error_percent": {"HSE06": 6, "r²SCAN": 39, "PBEsol": 2}}, "VASP's_error_in_b_in_HSE06_percent": 3}}, "³¹P": {"I": "1/2", "γ/2π_MHz/T": 17.251, "natural_abundance_percent": 100.0, "tests_on_radicals": {"with s-like spin": {"all_electron_a_in_HSE06_MHz": 1159, "VASP's_error_percent": {"HSE06": 2, "r²SCAN": -4, "PBEsol": 3}}, "with pure p spin": {"all_electron_a_in_HSE06_MHz": 131, "VASP's_error_percent": {"HSE06": 14, "r²SCAN": -21, "PBEsol": 31}}, "VASP's_error_in_b_in_HSE06_percent": -1}}}, "about_the_shells": "No symmetry was imposed on the runs. The approximate point group has those of the crystal's operations that keep the nearby atoms within 0.07 Å (0.2 Å in a flexible network, if its bonds match), and the main spins and their couplings within 15%, in HSE06 or on a mesh if one was run. Spins and tensors are averaged over it, since the supercell and its k-point often have less symmetry than the defect. Where they split like nuclei by more than that, the group found is too low. A shell is the nuclei of one element that lie about as far from the defect's middle and whose principal values match within about 5% of the largest, by symmetry or by chance. Its values are their mean, and its place, neighbours and axis are those of one of them. Only the defect's own atoms, those with the most spin and the most strongly coupled are given, and none that lies nearly as close to the defect's image in the next cell. The values are for one frozen structure, whose spin can be gathered on fewer atoms than ESR finds. A real centre that hops or tunnels between like distortions shows their average, and one on another of the host's sites may differ.", "approximate_point_group": "Cs", "shells": [{"nucleus": "¹H", "count": 1, "role": "the defect's own", "place_Å": "0.84 -0.52 -0.84", "from_the_nearest_atom_with_the_most_spin_Å": 4.17, "neighbours": "1 P at 1.50 Å", "spin_on_each_atom": {"HSE06": 0.19, "DD-PBE0": 0.18, "r²SCAN": 0.188, "PBEsol": 0.168, "PBEsol on the mesh": 0.168}, "spin_in_its_sphere_in_HSE06": {"s": 0.098, "p": -0.001}, "isotropic_a_MHz": {"HSE06": 385, "DD-PBE0": 360, "r²SCAN": 404, "PBEsol": 313, "PBEsol on the mesh": 316}, "axial_b_MHz": {"HSE06": 0.72, "DD-PBE0": 0.96, "r²SCAN": 0.99, "PBEsol": 1.35, "PBEsol on the mesh": 1.39}, "principal_values_in_HSE06_MHz": [387, 385, 384]}, {"nucleus": "³³S", "count": 1, "role": "the defect's own", "place_Å": "-0.84 0.52 0.84", "from_the_nearest_atom_with_the_most_spin_Å": 5.95, "neighbours": "4 Ga at 2.42 to 2.47 Å and 1 H at 2.60 Å", "spin_on_each_atom": {"HSE06": 0.006, "DD-PBE0": 0.007, "r²SCAN": 0.006, "PBEsol": 0.009, "PBEsol on the mesh": 0.008}, "spin_in_its_sphere_in_HSE06": {"d": 0.001}, "isotropic_a_MHz": {"HSE06": 0.75, "DD-PBE0": 0.96, "r²SCAN": 1.43, "PBEsol": 1.49, "PBEsol on the mesh": 0.57}, "axial_b_MHz": {"HSE06": 0.37, "DD-PBE0": 0.4, "r²SCAN": 0.36, "PBEsol": 0.45, "PBEsol on the mesh": 0.4}, "principal_values_in_HSE06_MHz": [1.48, 0.51, 0.26], "axis_of_b_in_HSE06": "0.36 0.86 -0.36", "quadrupole_coupling_eQVzz/h_MHz": {"HSE06": 1.98, "DD-PBE0": 2.01, "r²SCAN": 2.03, "PBEsol": 2.03, "PBEsol on the mesh": 1.78}, "η_in_HSE06": 0.46}, {"nucleus": "⁶⁹Ga", "count": 1, "role": "the one with the most spin in HSE06", "place_Å": "3.26 1.86 -3.25", "neighbours": "4 P at 2.36 to 2.67 Å", "spin_on_each_atom": {"HSE06": 0.276, "DD-PBE0": 0.258, "r²SCAN": 0.266, "PBEsol": 0.235, "PBEsol on the mesh": 0.234}, "spin_in_its_sphere_in_HSE06": {"s": 0.084, "p": 0.165, "d": 0.003}, "isotropic_a_MHz": {"HSE06": 1295, "DD-PBE0": 1224, "r²SCAN": 1229, "PBEsol": 1133, "PBEsol on the mesh": 1139}, "axial_b_MHz": {"HSE06": 67.9, "DD-PBE0": 63.4, "r²SCAN": 67.3, "PBEsol": 56.5, "PBEsol on the mesh": 56.2}, "principal_values_in_HSE06_MHz": [1431, 1227, 1227], "axis_of_b_in_HSE06": "-0.58 -0.58 0.58"}, {"nucleus": "⁶⁹Ga", "count": 1, "place_Å": "0.56 2.00 -0.55", "from_the_nearest_atom_with_the_most_spin_Å": 3.82, "neighbours": "3 P at 2.33 to 2.35 Å, 1 S at 2.47 Å and 1 H at 2.56 Å", "spin_on_each_atom": {"HSE06": 0.036, "DD-PBE0": 0.035, "r²SCAN": 0.036, "PBEsol": 0.033, "PBEsol on the mesh": 0.035}, "spin_in_its_sphere_in_HSE06": {"s": 0.019, "p": 0.021, "d": 0.001}, "isotropic_a_MHz": {"HSE06": 299, "DD-PBE0": 299, "r²SCAN": 300, "PBEsol": 291, "PBEsol on the mesh": 307}, "axial_b_MHz": {"HSE06": 9.21, "DD-PBE0": 8.52, "r²SCAN": 9.28, "PBEsol": 7.52, "PBEsol on the mesh": 7.7}, "principal_values_in_HSE06_MHz": [318, 290, 290], "axis_of_b_in_HSE06": "-0.33 0.88 0.33"}, {"nucleus": "⁶⁹Ga", "count": 2, "place_Å": "0.50 -0.89 -3.36", "from_the_nearest_atom_with_the_most_spin_Å": 3.9, "neighbours": "4 P at 2.34 to 2.38 Å and 1 H at 2.56 Å", "spin_on_each_atom": {"HSE06": 0.034, "DD-PBE0": 0.032, "r²SCAN": 0.034, "PBEsol": 0.031, "PBEsol on the mesh": 0.032}, "spin_in_its_sphere_in_HSE06": {"s": 0.015, "p": 0.021, "d": 0.002}, "isotropic_a_MHz": {"HSE06": 236, "DD-PBE0": 233, "r²SCAN": 233, "PBEsol": 226, "PBEsol on the mesh": 232}, "axial_b_MHz": {"HSE06": 8.87, "DD-PBE0": 8.22, "r²SCAN": 9.01, "PBEsol": 7.2, "PBEsol on the mesh": 7.51}, "principal_values_in_HSE06_MHz": [254, 227, 227], "axis_of_b_in_HSE06": "0.44 0.42 0.79"}, {"nucleus": "³¹P", "count": 1, "place_Å": "1.72 0.32 -1.71", "from_the_nearest_atom_with_the_most_spin_Å": 2.67, "neighbours": "1 H at 1.50 Å and 4 Ga at 2.35 to 2.67 Å", "spin_on_each_atom": {"HSE06": 0.084, "DD-PBE0": 0.088, "r²SCAN": 0.077, "PBEsol": 0.09, "PBEsol on the mesh": 0.089}, "spin_in_its_sphere_in_HSE06": {"s": 0.003, "p": -0.027, "d": 0.045}, "isotropic_a_MHz": {"HSE06": 86.6, "DD-PBE0": 105, "r²SCAN": 95.9, "PBEsol": 127, "PBEsol on the mesh": 115}, "axial_b_MHz": {"HSE06": -14.4, "DD-PBE0": -10.3, "r²SCAN": -14.7, "PBEsol": -5.59, "PBEsol on the mesh": -5.66}, "principal_values_in_HSE06_MHz": [101, 101, 57.9], "axis_of_b_in_HSE06": "-0.59 -0.55 0.59"}, {"nucleus": "³¹P", "count": 2, "place_Å": "1.90 3.23 -4.62", "from_the_nearest_atom_with_the_most_spin_Å": 2.36, "neighbours": "4 Ga at 2.36 to 2.37 Å", "spin_on_each_atom": {"HSE06": 0.041, "DD-PBE0": 0.042, "r²SCAN": 0.042, "PBEsol": 0.042, "PBEsol on the mesh": 0.042}, "spin_in_its_sphere_in_HSE06": {"s": 0.004, "p": 0.017, "d": 0.002}, "isotropic_a_MHz": {"HSE06": 71.8, "DD-PBE0": 67.8, "r²SCAN": 75.9, "PBEsol": 63.5, "PBEsol on the mesh": 65.9}, "axial_b_MHz": {"HSE06": 11.8, "DD-PBE0": 12.2, "r²SCAN": 12.0, "PBEsol": 11.8, "PBEsol on the mesh": 11.8}, "principal_values_in_HSE06_MHz": [95.5, 60.9, 59.0], "axis_of_b_in_HSE06": "0.35 -0.66 0.66"}, {"nucleus": "³¹P", "count": 1, "place_Å": "4.63 0.50 -4.62", "from_the_nearest_atom_with_the_most_spin_Å": 2.36, "neighbours": "4 Ga at 2.36 to 2.37 Å", "spin_on_each_atom": {"HSE06": 0.04, "DD-PBE0": 0.041, "r²SCAN": 0.04, "PBEsol": 0.04, "PBEsol on the mesh": 0.04}, "spin_in_its_sphere_in_HSE06": {"s": 0.004, "p": 0.016, "d": 0.002}, "isotropic_a_MHz": {"HSE06": 71.2, "DD-PBE0": 68.1, "r²SCAN": 75.5, "PBEsol": 66.0, "PBEsol on the mesh": 63.5}, "axial_b_MHz": {"HSE06": 11.2, "DD-PBE0": 11.5, "r²SCAN": 11.3, "PBEsol": 11.2, "PBEsol on the mesh": 11.1}, "principal_values_in_HSE06_MHz": [93.6, 60.9, 59.0], "axis_of_b_in_HSE06": "-0.66 0.35 0.66"}], "agreement_between_methods": {"about": "Each is against HSE06. The overlap is 1 − Σ|s − s′|/Σ(|s| + |s′|) over all atoms, and is 1 where their spins are the same. The counts and the mean are over the shells above that have a principal value of 5 MHz or more in HSE06, and the mean is of the changes' sizes, in the principal value whose axis lies nearest to that of HSE06's largest.", "DD-PBE0": {"overlap_of_the_atoms'_spins": 0.97, "shells_with_the_same_sign_of_a": "7 of 7", "same_strongest_shell": true, "mean_change_in_the_largest_principal_value_percent": 5}, "r²SCAN": {"overlap_of_the_atoms'_spins": 0.98, "shells_with_the_same_sign_of_a": "7 of 7", "same_strongest_shell": true, "mean_change_in_the_largest_principal_value_percent": 4}, "PBEsol": {"overlap_of_the_atoms'_spins": 0.93, "shells_with_the_same_sign_of_a": "7 of 7", "same_strongest_shell": true, "mean_change_in_the_largest_principal_value_percent": 12}}, "host_crystal": {"space_group": "F-43m", "primitive_cell_Å": ["2.7260 -2.7260 0.0000", "-2.7260 0.0000 -2.7260", "2.7260 2.7260 0.0000"], "supercell_matrix": [[-3, -6, -3], [-3, 0, 3], [-3, 0, -3]], "nearest_image_Å": 16.4}, "run_times": ["a rough start in PBEsol or PBEsol+U, an HSE06 relaxation, and the couplings in HSE06 and then in the three other methods, and in PBEsol on a mesh, in VASP (217 atoms): 6,573 s on 32 vCPUs (AMD EPYC)."]}